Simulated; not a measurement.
{"formula": "Ba4CuAg3", "space_group": "Pmm2", "property": "electric field gradients and quadrupole couplings", "method": {"name": "r²SCAN", "program": "dft", "known_error": "In our tests on 74 crystals, 83 quadrupole couplings of various elements lay typically 10% from the measured ones, and within 25% four times in five, though small ones can be far off."}, "notes": ["The gradients are for atoms at rest. Vzz is the tensor's principal value of largest size. A coupling is the size of eQVzz/h, for the isotope's tabulated quadrupole moment Q (Stone, IAEA, INDC(NDS)-0833, 2021). A site's number counts its element's sites in the structure's order."], "caution": "Some of these results are doubtful; see the notes after them.", "structure": {"cell": {"a": 4.672, "b": 4.855, "c": 12.524}, "sites": [["Ba", "1a", 0, 0, 0], ["Ba", "1b", 0, 0.5, 0.2812], ["Ba", "1c", 0.5, 0, 0.5096], ["Ba", "1d", 0.5, 0.5, 0.7787], ["Cu", "1a", 0, 0, 0.6986], ["Ag", "1b", 0, 0.5, 0.5861], ["Ag", "1c", 0.5, 0, 0.2072], ["Ag", "1d", 0.5, 0.5, 0.075]], "relaxed_in": "r²SCAN", "starting_structure": "a calculated one from the Alexandria database"}, "values": {"sites": {"Ba1": {"Vzz_1e21_V_per_m2": 3.73, "asymmetry": 0.3, "isotope": "137Ba", "quadrupole_coupling_size_MHz": 21.3, "highest_NQR_line_MHz": 10.8}, "Ba2": {"Vzz_1e21_V_per_m2": 3.35, "asymmetry": 0.34, "isotope": "137Ba", "quadrupole_coupling_size_MHz": 19.1, "highest_NQR_line_MHz": 9.74}, "Ba3": {"Vzz_1e21_V_per_m2": 3.59, "asymmetry": 0.61, "isotope": "137Ba", "quadrupole_coupling_size_MHz": 20.5, "highest_NQR_line_MHz": 10.8}, "Ba4": {"Vzz_1e21_V_per_m2": 2.72, "asymmetry": 0.79, "isotope": "137Ba", "quadrupole_coupling_size_MHz": 15.5, "highest_NQR_line_MHz": 8.53}, "Cu": {"Vzz_1e21_V_per_m2": -2.89, "asymmetry": 0.96, "Vzz_axis": "along b", "isotope": "63Cu", "quadrupole_coupling_size_MHz": 15.4, "highest_NQR_line_MHz": 8.79}, "Ag1": {"Vzz_1e21_V_per_m2": 6.62, "asymmetry": 0.86}, "Ag2": {"Vzz_1e21_V_per_m2": 5.56, "asymmetry": 0.33}, "Ag3": {"Vzz_1e21_V_per_m2": 5.24, "asymmetry": 0.54}}}, "ground_state": {"method": "r²SCAN", "program": "dft", "energy_above_hull_meV_per_atom": 29, "magnetic_order": "none"}, "notes_on_the_results": {"notes": ["By Löwdin's projections, Cu's d orbitals hold 9.81 electrons, and dxy + dx²−y² − (dxz + dyz)/2 − dz² is 0.00, with z along the axis of Vzz. These counts move charge from anions to cations, so they compare only between sites with like neighbours, and to about 0.03 electron. A positive imbalance makes Vzz more positive, but uneven p orbitals, which aren't counted, often outweigh it.", "At Ba1, Ba2, Ba3, Ba4, Ag1, Ag2 and Ag3, a coarser mesh of k-points may change the gradient by up to a quarter, or by 0.04 × 10²¹ V/m² where it is small.", "Where the asymmetry is near 1, Vzz's sign and axis say little."]}, "run_times": {"this_property": ["r²SCAN single point with electric field gradients, 2 runs (8 atoms): 27 s (704 k-points) and 47 s (1,430 k-points) on 16 vCPUs (AMD EPYC).", "r²SCAN single point (8 atoms, 336 k-points): 65 s on 4 vCPUs (AMD EPYC).", "Together these used 24 vCPU-minutes."]}}